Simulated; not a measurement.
{"fragment": "CH3CH2CHC", "formula": "C4H6", "face": "θ-CuAl₂(101)", "about": "Part of a network of reactions for the thermal atomic layer deposition of CuAl2 on itself. The slab was cut from the crystal at rev-vdW-DF2's lattice (a = 6.044, c = 4.870 Å), and is 6.3 Å thick, with its lowest 42% of atoms held and Al and Cu outermost. In rev-vdW-DF2 its surface energy is 20% above that of the lowest face that was tried, (001), at chemical potentials midway between those of the film's equilibria with its two neighbouring solids. In rev-vdW-DF2's tests of this slab with Cl, CO and an adatom, a finer k-mesh than the energies' moved an energy of adsorption by up to 0.03 eV (2.5%), a wider cell (where the site was the same) by 0.01 eV (1.1%), and more held layers by 0.11 eV (10.4%), where the percentages are of those energies' mean size. By rev-vdW-DF2's static energies this ending would take up more Al even at the film's Al-poor limit, so a lone fragment here binds to a face that would probably be partly covered. The film is taken to be this form of the crystal, though it may grow in another, or be amorphous.", "method": "Plane-wave PAW DFT. rev-vdW-DF2 made the structures and vibrations, from starts that learned potentials proposed, and r²SCAN+rVV10, optB88-vdW and RPBE are single points on those structures. optB88-vdW is close kin to rev-vdW-DF2, so their agreement shows little, and RPBE has no dispersion, so it binds large fragments too weakly. A star marks what is adsorbed. Each fragment is alone in its cell on a clean face, where a film that grows is crowded and rough. Energies are electronic, with no zero-point energy unless they say so. The slab is Al48Cu24, with its lowest 30 atoms held, in a cell of 1.41 nm² by 25 Å, with a dipole correction. Its k-mesh is 2×2 shifted for structures and 3×3 shifted for energies, which are extrapolated from a Gaussian smearing of 0.2 eV. Each energy had a search for lower electronic states. rev-vdW-DF2's also tested for a magnet, and the other methods have spin only where it found one. Free molecules and solids were relaxed in rev-vdW-DF2 too, in cells and meshes of their own, and each method has one cutoff for them and the slab. Atoms count as bonded within 1.22 times the sum of their covalent radii plus 0.1 Å, and hollows of different stacking aren't told apart. Wavenumbers are with the slab held still, so by the reduced mass the stretch of a bond to one of its atoms is too low, by up to about half where that atom is much the lighter.", "search": "The learned potential PET-MAD relaxed 112 starts, which were made by docking it at random sites. It then tried 64 changes to the lowest. Another learned potential relaxed 144 more starts. DFT relaxed 5 of the proposed structures.", "known_errors": ["Against 9 binding energies of H, O and small molecules on Ru, Rh and Ir, derived from measurements, the mean absolute error was 0.33 eV (29% of the mean size) in rev-vdW-DF2, 0.49 (43%) in r²SCAN+rVV10, 0.33 (29%) in optB88-vdW and 0.29 (25%) in RPBE. In rev-vdW-DF2, all of them were too strong. RPBE's error is mostly that of NH₃ and two alkanes, which it binds too weakly or not at all. In rev-vdW-DF2, 7 differences between them of over 0.2 eV (0.61 on average) were 25% off, and 100% had the right sign. So rev-vdW-DF2 missed our pass mark (0.2 eV and 25%, with differences under 50% off and 85% right in sign). Trends between faces are barely tested. No measured case had a halogen, a precursor or a large ligand, or was on Mo or a compound.", "A random 75 early fragments were searched again, about three times as hard and from another seed. In rev-vdW-DF2 that found a state over 0.1 eV lower (3% of a mean formation energy) in 6 of them, by at most 0.8 eV. The larger ones among them had had about 50 to 65 starts on PET-MAD, where later ones have 112."], "formation_energy_eV": {"reaction": "4 CH4(g) → CH3CH2CHC* + 5 H2(g)", "rev-vdW-DF2": 3.76, "r²SCAN+rVV10": 4.21, "optB88-vdW": 3.65, "RPBE": 4.85, "range": "1.20 eV, 29% of their mean size (0.56 eV without RPBE)", "signs": "agree"}, "in_rev-vdW-DF2": {"bonded": "C to 2 Al and 1 Cu; C to 1 Cu", "bonds_to_the_slab_Å": {"C1–Al(s)": [1.99, 2.02], "C1–Cu(s)": [2.1], "C2–Cu(s)": [2.33]}, "own_bonds_Å": {"C1–C2": 1.38, "C2–C4": 1.5, "C4–C7": 1.53}, "bader_charge_e": -1.41, "bader_charges_e": {"C1": -1.38, "C2": -0.08, "C4": 0.05, "C7": 0.03}, "work_function_eV": {"clean": 4.6, "with_it": 4.31}, "d_band_centre_of_the_bonded_atoms_when_clean_eV": -3.3, "largest_move_of_a_slab_atom_Å": 0.73, "wavenumbers_cm-1": "54 65 92 177 223 231 357 410 451 606 750 823 868 1006 1041 1096 1228 1256 1292 1356 1406 1437 1441 1454 2889 2922 2927 2940 2990 3013", "poses_and_their_eV_above_it_on_the_structures_mesh": [["C to 2 Al and 1 Cu; C to 1 Cu", 0.0], ["C to 2 Al and 1 Cu; C to 1 Cu", 0.03], ["C to 2 Al and 1 Cu; C to 1 Cu", 0.06], ["C to 2 Al and 1 Cu", 0.11]], "structure_Å": "C1 0.00 0.00 0.95; C2 -0.27 -0.91 1.95; H3 0.55 -1.53 2.35; C4 -1.54 -0.99 2.76; H5 -2.34 -0.42 2.27; H6 -1.34 -0.49 3.73; C7 -2.00 -2.43 3.05; H8 -2.28 -2.94 2.11; H9 -2.87 -2.43 3.71; H10 -1.20 -3.01 3.52; Al(s) 1.56 0.15 -0.32; Cu(s) -0.38 -1.69 -0.24; Al(s) -1.32 1.12 -0.03"}, "run_times": ["a search for a fragment's poses with the learned potential PET-MAD (82 atoms): 648 s on 16 vCPUs (Intel Xeon).", "relaxations with a learned potential, and not DFT (82 atoms): 20 s on one shared H100.", "rev-vdW-DF2 relaxation of a slab, 6 runs (72 to 82 atoms): 53 to 1,030 s each on 16 vCPUs (AMD EPYC, Intel Xeon).", "rev-vdW-DF2 single point on a slab, with a search for lower electronic states, 3 runs (72 to 82 atoms): 18 to 295 s each on 16 vCPUs (AMD EPYC, Intel Xeon).", "r²SCAN+rVV10 single point on a slab, with a search for lower electronic states, 2 runs (72 to 82 atoms): 322 to 344 s each on 16 vCPUs (Intel Xeon).", "optB88-vdW single point on a slab, with a search for lower electronic states, 2 runs (72 to 82 atoms): 32 to 52 s each on 16 vCPUs (AMD EPYC, Intel Xeon).", "RPBE single point on a slab, with a search for lower electronic states, 2 runs (72 to 82 atoms): 27 to 41 s each on 16 vCPUs (AMD EPYC).", "rev-vdW-DF2 force constants of an adsorbate by finite differences in the DFT code, 2 runs (82 atoms): 427 to 1,421 s each on 16 vCPUs (AMD EPYC, Intel Xeon)."]}